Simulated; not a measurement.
{"defect": "a regular O atom, as a place where a carrier may trap itself", "place": "3.8 Å into the amorphous Al₂O₃ from interface 2, amorphous InGa₃Zn₂O₈ over amorphous Al₂O₃", "stack": "amorphous Al₂O₃ on amorphous InGa₃Zn₂O₈", "series": ["regular sites of one stack as traps, in a stack of amorphous Al₂O₃ on amorphous InGa₃Zn₂O₈"], "model": "The clean cell has 270 atoms and is 11.0 × 11.0 Å in the plane. It repeats 14 Å of amorphous InGa₃Zn₂O₈ and 11 Å of amorphous Al₂O₃, with no vacuum. The periodic stack has 14 Å of amorphous InGa₃Zn₂O₈ and 11 Å of amorphous Al₂O₃, with two abrupt interfaces and no hydrogen. Both glasses were melted and quenched together, with walls to keep their cations from mixing, on the learned potential NEP89, and then annealed on the learned potential PET-MAD, while a restraint kept the layers from polarising along the normal. This one was chosen from 8 that r²SCAN relaxed, by their energies, gaps, built-in fields and odd coordinations. It was quenched as InGaZnO₄, and Ga then replaced half of the In, evenly in depth and on the sites with fewer neighbours. r²SCAN aged it by keeping whichever of 1022 local disturbances lowered it, and relaxed its atoms and its period at a fixed area. The glass rearranged on that replacement, with atoms moving by up to 2.2 Å, so a site may have other neighbours than in the InGaZnO₄ stack. It is one model of many possible local structures.", "method": "Plane-wave PAW DFT in our DFT code, with waves that fade out about a cutoff of 510 eV and end at 561, the one k-point (¼, ¼, ¼) and 0.01 eV of Gaussian smearing. The meta-GGA r²SCAN and the screened hybrid HSE06 each relaxed all the atoms, at a fixed lattice. The learned potential PET-MAD, which knows no charge, relaxed 40 starts near this site and proposed 8 forms. Rough neutral single points, and then the relaxed states' orbitals, suggested which charges could be stable with the Fermi level between about 0.1 and 4.5 eV on HSE06's scale below. No charge past ±4 was tried, nor past ±2 in a cell that differs from the clean one only by an O atom or an added H. r²SCAN relaxed the likeliest forms, and some that were built by rule, with the charge +2, +1 or 0. In each charge that it held, it also relaxed any new form among the lowest two that another learned potential found from those forms and 32 or more distortions. That search had two rounds, whose starts and forms are counted together, repeats included. The second had more and other distortions, and handed up to twice as many forms to r²SCAN. HSE06 relaxed the lowest of them and further starts, with the charge +2, +1 or 0. Each charge's lowest state was then solved again, in every functional, with a free spin and a search for lower electronic states. A charge counts only if it stays at the defect. Its periodic images are removed by this study's own solution of Komsa and Pasquarello's model, with a Gaussian charge and a fitted dipole between layers of calculated permittivity, lined up at the far atoms. As a check, HSE06 relaxed each state again in a cell of twice the area, without that search. A layer's band edges are calculated apart, in the same functional on a k-mesh, and lined up by the potential at its inner atoms. They are the bulk material's, and lack a thin layer's confinement, though a monolayer's are those of the lone sheet. A crystal's have r²SCAN's shift from spin–orbit coupling, which nothing else has, and a glass's lie in the tails of its bands. No energy has vibrations or temperature.", "known_errors": "Against 10 measured levels of dangling bonds at Si and SiC under SiO₂, HSE06 was 0.58 eV off on average (28% of the gap). That failed our check, as it did no better between like cases than predicting no change. On Si its +1/0 levels were on average 0.31 eV too low (28%), and its 0/−1 levels 0.13 eV too high (12%). On SiC those of a C adatom over a second-layer C, which may not be the measured centre, were 2.01 eV too high (62%). Against 46 measured levels of main-group defects in bulk crystals, placed in the middle of such stacks' channels, HSE06 gave a value for 43, and was 0.13 eV off on average (7% of the gap). That missed our marks, but beat predicting no change between like cases. Against 24 measured levels of transition metals placed likewise, HSE06 was 0.18 eV off on average (13% of the gap). That passed our check. Against 9 measured levels in insulators, which are less surely assigned, HSE06 gave a value for 7, and was 0.54 eV off on average (8% of the insulator's calculated gap), mostly too low. That missed our marks, but beat predicting no change between like cases. Against 36 measured valence offsets at insulators, HSE06 was 0.73 eV off on average (36% of their size), mostly too low. That missed our marks, but beat predicting no change between like cases. HSE06's isotropic hyperfine couplings were a median of 22% from 9 measured ones. That missed our marks, but beat predicting no change between like cases. A 4×4 k-mesh moved r²SCAN's formation energies of seven defects by up to 0.03 eV (about 1%) in a stack on Si that is 12 Å wide, and a Si vacancy's by 0.18 eV (about 5%) in one of 11 Å. The search for forms had one round unless the method says two, and it can miss a lower one, above all in a glass. After one round, a harder search put some charge over 0.1 eV lower in r²SCAN in 18 of 70 random defects, by 0.55 eV on average (19% of those formation energies) and up to 1.3. After two, a third round did so in 8 of 50 others, by 0.47 eV on average (23% of those formation energies) and up to 1.0. A state with fewer than two unpaired electrons had our DFT code's light search for lower electronic states, and its standard one lowered none of 180 such states. In 139 defects, VASP's r²SCAN levels on the same structures differed by 0.02 eV on average (0.8% of the first layer's HSE06 gap).", "notes": ["The clean stack has this site as it stands, so the formation energies are only those of charging or reshaping it.", "The defect may have further levels in its own layer's wider gap, since a charge whose orbital lies in the bands of amorphous InGa₃Zn₂O₈ can't be kept on it here.", "A level within about 1 eV of an edge of amorphous Al₂O₃ may be that of a carrier which the glass traps by itself, beside the defect.", "In HSE06 the valence band of amorphous Al₂O₃ reaches into the gap of amorphous InGa₃Zn₂O₈, to 0.31 eV, so a level or a Fermi level under that lies in that band."], "conventions": "Edges, levels and orbitals count from each functional's own valence edge of amorphous InGa₃Zn₂O₈, where that layer comes nearest to the defect. A formation energy has the Fermi level there. Atoms keep their numbers in the clean stack. The near atoms' places count from the defect's centre, with z across the layers. Each is at its periodic image nearest that, so a bond may cross the cell's edge. An IAO charge is an atom's charge in our DFT code's intrinsic atomic orbitals. A distortion includes any shift of whole layers against each other, which so small a cell can exaggerate.", "the_site_in_the_clean_stack_in_HSE06": {"atoms": [{"atom": "O236", "bonds_angstrom": ["Al 1.699", "Al 1.821"], "bond_angles_degrees": [157.8], "iao_charge": -0.94}]}, "band_edges_eV": {"HSE06": {"amorphous InGa₃Zn₂O₈": {"valence": 0.0, "conduction": 2.86}, "amorphous Al₂O₃": {"valence": 0.31, "conduction": 5.75}}, "HISS": {"amorphous InGa₃Zn₂O₈": {"valence": 0.0, "conduction": 3.81}, "amorphous Al₂O₃": {"valence": 0.27, "conduction": 6.78}}, "TASK": {"amorphous InGa₃Zn₂O₈": {"valence": 0.0, "conduction": 2.71}, "amorphous Al₂O₃": {"valence": 0.2, "conduction": 6.32}}, "r²SCAN": {"amorphous InGa₃Zn₂O₈": {"valence": 0.0, "conduction": 1.71}, "amorphous Al₂O₃": {"valence": 0.27, "conduction": 4.64}}}, "lowest held charges as the Fermi level rises through the gap of amorphous InGa₃Zn₂O₈": {"HSE06": ["+1", "0"], "HISS": ["+1", "0"], "TASK": ["0"], "r²SCAN": ["+1", "0"]}, "charge_transition_levels": [{"charges": "+1/0", "eV": {"HSE06": 0.95, "HISS": 1.51, "TASK": -0.09, "r²SCAN": 0.11}, "against amorphous InGa₃Zn₂O₈": {"in the gap": ["HSE06", "HISS", "r²SCAN"], "under the valence edge": ["TASK"]}, "in_HSE06": {"both_charges_can_be_the_lowest": true, "mass_weighted_distortion_angstrom_root_u": 4.8, "note": "The two charges differ in their bonds, so the distortion and any relaxation energy include that rebonding, which may have a barrier.", "from the edges of amorphous InGa₃Zn₂O₈, eV": {"over_valence": 0.95, "under_conduction": 1.91}, "from the edges of amorphous Al₂O₃, eV": {"over_valence": 0.64, "under_conduction": 4.8}, "at the fixed atoms of charge +1": {"vertical_level_eV": 2.76, "relaxation_energy_eV": 1.81}, "eV in a cell of twice the area": 0.94}}], "charge_states": [{"charge": "+1", "formation_energy_eV": {"HSE06": -0.95, "HISS": -1.51, "r²SCAN": -0.11}, "in_HSE06": {"net_spin_moment_mu_B": 1, "atoms": [{"atom": "O236", "bonds_angstrom": {"Al158": 1.813, "Al151": 2.102}, "bond_angles_degrees": [147.2], "iao_charge": -0.48, "iao_charge_in_the_clean_stack": -0.94}, {"atom": "O82", "bonds_angstrom": {"Al172": 1.885, "Al153": 1.912, "Al176": 2.107, "Al171": 2.126}, "bond_angles_degrees": [88.0, 90.2, 93.2, 96.4, 97.3, 173.1], "iao_charge": -0.87, "iao_charge_in_the_clean_stack": -0.87}, {"atom": "Al149", "bonds_angstrom": {"O105": 1.736, "O204": 1.758, "O134": 1.76, "O130": 1.787}, "bond_angles_degrees": [92.8, 93.3, 114.5, 115.9, 117.6, 118.1], "iao_charge": 1.31, "iao_charge_in_the_clean_stack": 1.29}, {"atom": "Al187", "bonds_angstrom": {"O92": 1.773, "O251": 1.782, "O99": 1.788, "O97": 1.953}, "bond_angles_degrees": [84.9, 88.5, 113.3, 114.9, 117.9, 124.3], "iao_charge": 1.31, "iao_charge_in_the_clean_stack": 1.3}, {"atom": "O249", "bonds_angstrom": {"Al158": 1.789, "Al185": 1.825, "Al159": 2.053}, "bond_angles_degrees": [100.9, 112.8, 116.3], "iao_charge": -0.88, "iao_charge_in_the_clean_stack": -0.86}], "new_bonds_angstrom": {"O82–Al176": 2.11, "O97–Al187": 1.95}, "broken_bonds_angstrom": {"O82–Al149": 2.6, "Al187–O249": 2.5}, "largest_move_of_a_host_atom_angstrom": {"within 5 Å": 0.26, "beyond": 0.51}, "hirshfeld_spins": {"O236": 0.78}, "hyperfine_couplings_MHz": [{"atom": "O236", "isotope": "O-17", "isotropic": -51.6, "principal_values": [-310.4, 77.5, 78.0]}, {"atom": "O208", "isotope": "O-17", "isotropic": -25.9, "principal_values": [-62.7, -7.7, -7.5]}, {"atom": "Al158", "isotope": "Al-27", "isotropic": -26.8, "principal_values": [-28.3, -27.4, -24.6]}, {"atom": "O217", "isotope": "O-17", "isotropic": -8.4, "principal_values": [-21.7, -1.8, -1.7]}], "localised_orbitals": [{"eV": 2.01, "spin": "down", "filling": 0.0, "share_on_the_near_atoms": 0.97, "largest_shares": {"O236": 0.74}}], "included_correction_for_periodic_images_eV": 0.07, "near_atoms_angstrom": {"O236": [0.09, -0.15, 0.19], "Al158": [1.42, 1.07, 0.39], "Al151": [-1.48, -0.87, -1.0], "O233": [-1.47, 0.7, -1.83], "O234": [1.67, 1.37, -1.33], "O208": [-0.8, 0.5, 2.38], "O217": [-0.26, -2.12, -1.43], "Al150": [0.12, 1.47, -2.25], "O139": [-2.65, -0.45, 0.31], "O249": [0.75, 2.53, 1.19], "Al166": [-2.07, -0.75, 1.91], "O219": [-0.54, 2.83, -0.99], "Al185": [-0.89, 2.23, 1.92], "O267": [2.86, 0.48, 1.21], "O73": [-1.26, -2.26, 1.82], "O194": [1.33, -1.5, 2.45], "O270": [0.57, -0.07, -3.14], "Al159": [0.35, 4.13, -0.03], "O251": [2.03, 4.78, 0.39], "Al187": [2.45, 4.17, 2.01], "O99": [3.74, 2.97, 2.33], "O92": [1.24, 4.33, 3.29], "O97": [3.0, -4.99, 2.36], "Al176": [-5.11, -4.28, -3.37], "Al153": [-3.78, -3.51, -5.7], "Al171": [3.53, -5.05, -5.18], "O82": [-5.47, -4.35, -5.44], "O134": [3.21, -4.58, -6.97], "Al172": [-4.88, 4.88, -5.72], "Al149": [4.7, -4.57, -7.9], "O105": [5.28, -2.98, -8.31], "O204": [-5.06, 5.25, -7.49], "O130": [4.63, -5.08, -9.61]}}, "change of HSE06's formation energy in a cell of twice the area, eV": 0.01}, {"charge": "0", "formation_energy_eV": {"HSE06": 0.0, "HISS": 0.0, "r²SCAN": 0.0}, "in_HSE06": {"net_spin_moment_mu_B": 0, "atoms": [{"atom": "O236", "bonds_angstrom": {"Al158": 1.699, "Al151": 1.821}, "bond_angles_degrees": [158.1], "iao_charge": -0.94, "iao_charge_in_the_clean_stack": -0.94}], "largest_move_of_a_host_atom_angstrom": {"within 5 Å": 0.0, "beyond": 0.0}, "localised_orbitals": [{"eV": 0.06, "spin": "both", "filling": 1.0, "share_on_the_near_atoms": 0.86, "largest_shares": {"O236": 0.55, "O217": 0.1}}, {"eV": 0.2, "spin": "both", "filling": 1.0, "share_on_the_near_atoms": 0.79, "largest_shares": {"O236": 0.39, "O73": 0.15, "O233": 0.11}}], "included_correction_for_periodic_images_eV": 0.0, "near_atoms_angstrom": {"O236": [0.0, 0.0, 0.0], "Al158": [1.36, 0.97, 0.3], "Al151": [-1.35, -0.77, -0.95], "O233": [-1.54, 0.75, -1.94], "Al150": [0.13, 1.45, -2.18], "O217": [-0.29, -2.17, -1.48], "O234": [1.72, 1.48, -1.36], "O139": [-2.66, -0.41, 0.3], "O208": [-0.88, 0.54, 2.55], "Al166": [-2.05, -0.69, 1.9], "O249": [0.85, 2.49, 1.26], "O219": [-0.53, 2.85, -0.95], "Al185": [-0.88, 2.2, 1.93], "O267": [2.84, 0.45, 1.13], "O73": [-1.26, -2.21, 1.84], "O194": [1.31, -1.49, 2.45], "O270": [0.59, -0.08, -3.1]}}, "change of HSE06's formation energy in a cell of twice the area, eV": 0.0}], "charges_tried_and_not_held": {"HSE06": {"+2": "a hole lay in the stack's own filled states, wholly or in part"}, "r²SCAN": {"+2": "a hole lay in the stack's own filled states, wholly or in part"}}, "agreement_of_the_functionals": {"formation_energies_of_one_sign": "1 of 1"}, "run_times": ["r²SCAN relaxation in our DFT code, 11 runs (270 atoms): 85 to 1,152 s each on 16 vCPUs (AMD EPYC, Intel Xeon).", "search of the defect's forms with the learned potential PET-MAD, 2 runs (270 atoms): 173 to 232 s each on 16 vCPUs (AMD EPYC).", "r²SCAN single point with a search for lower states in our DFT code, 3 runs (270 atoms): 137 to 313 s each on 16 vCPUs (AMD EPYC, Intel Xeon 6975P-C).", "r²SCAN rough single points on the proposed forms in our DFT code (270 atoms): 126 s on 16 vCPUs (Intel Xeon 6975P-C).", "relaxations with a learned potential, and not DFT, 4 runs (270 atoms): 8 to 16 s each on one shared H100.", "HSE06 relaxation in our DFT code, 2 runs (270 to 540 atoms): 25 to 29 s each on one H200.", "HSE06 single point with a search for lower states in our DFT code (270 atoms): 588 s on 32 vCPUs (AMD EPYC).", "HSE06 relaxation in our DFT code (270 atoms): 3,485 s on 32 vCPUs (Intel Xeon).", "HSE06 relaxation in our DFT code (270 atoms): 1,026 s on 16 vCPUs (AMD EPYC).", "HSE06 relaxation in our DFT code, 3 runs (270 to 540 atoms): 30 to 91 s each on one H100.", "HSE06 single point with a search for lower states in our DFT code, 4 runs (270 atoms): 37 to 378 s each on one H100.", "HISS single point with a search for lower states in our DFT code, 2 runs (270 atoms): 53 to 95 s each on one H100.", "HISS single point with a search for lower states in our DFT code (270 atoms): 559 s on 32 vCPUs (AMD EPYC).", "TASK single point with a search for lower states in our DFT code, 2 runs (270 atoms): 13 to 15 s each on one H100.", "TASK single point with a search for lower states in our DFT code (270 atoms): 145 s on 16 vCPUs (AMD EPYC).", "r²SCAN relaxation in our DFT code (270 atoms): 14 s on one H100."]}